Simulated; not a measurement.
{"formula": "Mg3SnCl8", "space_group": "R-3m", "property": "relaxed structure and formation energy", "method": {"name": "r²SCAN+rVV10", "program": "dft", "known_error": "On layered crystals in our tests, it missed measured formation enthalpies by 0.08 eV per atom and volumes by 1.9% on average. Its competing phases and elements may have used any of our builds. Put on one zero, their energies agreed within 0.13 meV per atom in nine of ten, but about one magnetic run in fifty ended in another state."}, "notes": ["The values with spin–orbit coupling rest on a further run, with no atom moved. All the others leave it out.", "The hull is built from a list of measured and predicted phases of these elements, in the same method. Most of those were relaxed by a learned potential and then loosely by DFT, which in a few left the potential's cell as it was.", "A label such as Cl1 counts that element's sites, in the structure's order.", "The formation energy is relative to hcp Mg, grey Sn and Cl₂ molecules.", "Our list of phases has no other structure of this formula, so none was compared.", "The gap of a halide in r²SCAN+rVV10 is typically 25 to 35% too narrow, by our tests."], "values": {"formation_energy_eV_per_atom": -1.915, "energy_above_hull_meV_per_atom": 62, "cohesive_energy_eV_per_atom": 3.53, "band_gap_eV": 3.37, "gap_is_direct": false, "least_direct_gap_eV": 3.88, "density_g_per_cm3": 2.72, "volume_Å3_per_atom": 24.21, "magnetic_order": "none", "formation_energy_with_spin_orbit_eV_per_atom": -1.912, "band_gap_with_spin_orbit_eV": 3.31, "least_direct_gap_with_spin_orbit_eV": 3.81, "dimensions_of_bonding": 2, "is_polar": false, "nearest_neighbours_Å": {"Mg–Cl": 2.51, "Sn–Cl": 2.78}, "neighbours": {"Mg": "6 Cl (4 at 2.51 and 2 at 2.59 Å) [MgCl₆ octahedron, angles 83 to 97°]", "Sn": "6 Cl at 2.78 Å [SnCl₆ octahedron, angles 83 to 97°]", "Cl1": "3 Mg at 2.59 Å", "Cl2": "2 Mg at 2.51 Å (98° apart) and 1 Sn at 2.78 Å"}, "shortest_distances_of_other_pairs_Å": {"Mg–Mg": 3.81, "Mg–Sn": 3.81}, "lowest_mixture_of_other_formulas": [{"formula": "MgCl2", "space_group": "R-3m", "share_of_atoms": 0.75, "formation_energy_eV_per_atom": -2.229, "structure_is_from": "the Materials Project"}, {"formula": "SnCl2", "space_group": "Pnma", "share_of_atoms": 0.25, "formation_energy_eV_per_atom": -1.218, "structure_is_from": "the Materials Project"}], "energy_above_that_mixture_meV_per_atom": 62}, "structure": {"cell": {"a": 7.61, "c": 17.372}, "sites": [["Mg", "9d", 0.5, 0, 0.5], ["Sn", "3b", 0, 0, 0.5], ["Cl", "6c", 0, 0, 0.2457], ["Cl", "18h", 0.1505, 0.8495, 0.087]], "relaxed_in": "r²SCAN+rVV10", "before_relaxation": {"source": "a calculated one from the Alexandria database", "space_group": "C2/m", "cell": {"a": 13.33, "b": 7.703, "c": 7.93, "beta": 125.07}, "sites": [["Mg", "2a", 0, 0, 0], ["Mg", "4e", 0.25, 0.25, 0], ["Sn", "2b", 0, 0.5, 0], ["Cl", "4i", 0.2386, 0, 0.2104], ["Cl", "4i", 0.2436, 0, 0.7843], ["Cl", "8j", 0.0176, 0.2261, 0.7844]]}}, "notes_on_the_results": {"notes": ["DFT reaches this structure both by itself and after a learned potential has taken the relaxation's first steps. No distortion of lower symmetry was looked for, except any that an order of spins or orbitals brings, so the crystal may be unstable against one.", "The crystal's relaxation began in space group C2/m with 12 atoms in the primitive cell, and ended within 0.03 Å of the higher symmetry of space group R-3m.", "Through its 6 Cl, Mg shares edges with 4 Mg and 2 Sn. Through its 6 Cl, Sn shares edges with 6 Mg.", "The strongest bonds, judged by their lengths, form layers, and the shortest contact between those is Cl–Cl at 3.62 Å.", "No moments survive from a start with parallel spins.", "The band gap is indirect, from a point near k = (0.38, 0.38, 0) to Γ. The least direct gap lies at the zone-boundary point k = (0.5, 0, 0.5). Here k is in the reciprocal axes of the conventional cell."]}, "run_times": {"relaxation_and_ground_state": ["The learned potential PET-MAD, first guess at the structure, which DFT may not use (12 atoms): 14 s on 4 vCPUs (AMD EPYC).", "r²SCAN+rVV10 single point, 3 runs (12 atoms, 3×3×3 k-mesh): from 8 s to 15 s (spin-polarised) on 4 vCPUs (Intel Xeon), summing to 38 s.", "r²SCAN+rVV10 relaxation, 4 runs (12 atoms): from 5 s (24 k-points, 3 steps) to 9 s (5×5×5 k-mesh, 2 steps) on 16 vCPUs (Intel Xeon), summing to 29 s.", "r²SCAN+rVV10 single point with band energies, 3 runs (12 atoms, 50 k-points): from 14 s (bands at 36 k-points) to 16 s (bands at 33 k-points) on 4 vCPUs (Intel Xeon), summing to 45 s.", "r²SCAN+rVV10+SOC single point with band energies (12 atoms, 3×3×3 k-mesh, bands at 10 k-points): 9 s on 16 vCPUs (Intel Xeon).", "Together these used 17 vCPU-minutes."]}}